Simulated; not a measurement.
{"formula": "Ca2In3Ga2", "space_group": "C2/m", "property": "orbital make-up of the electronic states", "method": {"name": "r²SCAN, with Löwdin's projections of the states", "program": "our DFT code", "known_error": "In our tests on 61 crystals, our DFT code and VASP agreed within 0.05 eV on a centre and 1 point on a share nine times in ten, but another choice of orbitals often changes a share by 10 to 60% of itself, and typically moves a centre by 0.1 eV, or by 0.3 for an early metal's d and 0.7 for a metal's p."}, "notes": ["Our DFT code projects the states on free atoms' orbitals, made orthogonal by Löwdin's method, and our own script averages over energy, so counts and shares are approximate.", "A shell's centre is the mean energy of the middle 80% of its filled states, over all its element's atoms, and its marks are the means around their 10% and 90% points. Its count includes its share of the bonds, so a formally empty shell has one too.", "Energies are from the Fermi level, and states are counted down to −17 eV. A shell may have gaps between its marks, so its centre is a mean and needn't be a level. Weight in a distant band can pull a mark far out, and the centre too.", "Densities of states are of both spins, and are converged to about 5%, except beside narrow peaks and in dips. Those at the Fermi level are averaged over about 0.1 eV, so beside a steep edge they take in its tail.", "The rest of the states lies in shells that aren't named, such as most elements' outer s, or in no orbital, as between the atoms. Most metals' empty p shells aren't projected on, so their neighbours' counts and shares take in part of that weight.", "The empty d shell of Ca is projected on for the shares, and not for the counts.", "The d shell of Ca is wide enough to take in part of the neighbours' states, so its weight at the Fermi level can be too high.", "These states are calculated without spin–orbit coupling, which would split In 5p."], "values": {"filled_shells": {"In 5s": {"electrons_per_atom": 1.2, "centre_eV": -5.27, "lower_mark_eV": -8.6, "upper_mark_eV": -1.5}, "In 5p": {"electrons_per_atom": 2.2, "centre_eV": -2.83, "lower_mark_eV": -7.5, "upper_mark_eV": -0.5}, "Ga 4s": {"electrons_per_atom": 1.2, "centre_eV": -6.42, "lower_mark_eV": -8.9, "upper_mark_eV": -2.4}, "Ga 4p": {"electrons_per_atom": 2.6, "centre_eV": -2.71, "lower_mark_eV": -6.6, "upper_mark_eV": -0.6}}, "states_at_the_fermi_level_per_eV_per_atom": 0.45, "mean_states_per_eV_per_atom_in_ranges_from_the_fermi_level": {"−1.5 to 0 eV": 0.46, "−0.3 to 0 eV": 0.4, "0 to 0.3 eV": 0.43, "0 to 1.5 eV": 0.42}, "shares_at_the_fermi_level_percent": {"In 5p": 35, "Ca 3d": 27, "Ga 4p": 22, "In 5s": 9, "Ga 4s": 2, "the rest": 4}, "states_at_the_fermi_level_per_eV_per_atom_of_its_element": {"Ca 3d": 0.42, "In 5s": 0.099, "In 5p": 0.37, "Ga 4s": 0.035, "Ga 4p": 0.35}}, "structure": {"cell": {"a": 11.082, "b": 4.472, "c": 6.955, "beta": 97.16}, "sites": [["Ca", "4i", 0.375, 0, 0.6658], ["In", "2a", 0, 0, 0], ["In", "4i", 0.31, 0, 0.1553], ["Ga", "4i", 0.0853, 0, 0.6386]], "relaxed_in": "r²SCAN", "starting_structure": "a calculated one from the Alexandria database"}, "ground_state": {"method": "r²SCAN", "program": "our DFT code", "energy_above_hull_meV_per_atom": 84, "magnetic_order": "none"}, "notes_on_the_results": {"notes": ["Within 1.5 eV of the Fermi level the density of states, per eV and atom and averaged over about 0.1 eV, is highest (0.59) at −1.25 eV. Within 1.5 eV of the Fermi level it is lowest (0.36) at the upper end of that range."]}, "run_times": {"this_property": ["Our DFT code, r²SCAN single point with density of states, 2 runs (7 atoms, 405 k-points, 2,560-point k-mesh for the density of states): 37 to 41 s each on 16 vCPUs (AMD EPYC).", "Of these, the runs added for the analysis of the shells (methods run: r²SCAN) used 9.9 vCPU-minutes.", "Of these, the runs added for the analysis of the Fermi level (methods run: r²SCAN) used 11 vCPU-minutes.", "A calculation may also rest on runs that weren't added for it."]}}